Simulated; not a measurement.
{"formula": "Rb2MgPaS4", "space_group": "P2/m", "property": "relaxed structure and formation energy", "method": {"name": "r²SCAN+rVV10", "program": "dft", "known_error": "On compounds of Pa to Cm in our tests, with or without rVV10, it missed over 50 measured formation enthalpies by 0.07 to 0.08 eV per atom and 147 volumes by 2.2% on average. Its competing phases and elements may have used any of our builds. Put on one zero, their energies agreed within 0.13 meV per atom in nine of ten, but about one magnetic run in fifty ended in another state."}, "notes": ["A learned potential took the relaxation's first steps, and DFT finished it. No distortion of lower symmetry was looked for, except any that an order of spins or orbitals brings, so the crystal may be unstable against one.", "In our tests the cohesive energies of Th to Cm missed by up to 1 eV per atom.", "A label such as Rb1 counts that element's sites, in the structure's order.", "The formation energy is relative to bcc Rb, hcp Mg, tetragonal Pa and orthorhombic S₈.", "A partly filled 5f shell has several states in r²SCAN, and a calculation can end in one that is up to 0.1 eV per atom above the lowest, with another gap and another ranking of the magnetic orders.", "The moments on protactinium are the spins alone, without the orbital moment, which opposes the spin and is usually as large or larger. The real moments on protactinium, and their order, may be quite different, or they may vanish.", "Protactinium has no stable isotope, so this crystal is radioactive.", "r²SCAN+rVV10 can choose the wrong magnetic order, or give one to a crystal that really has none."], "caution": "Some of these results are doubtful; see the notes after them.", "values": {"formation_energy_eV_per_atom": -1.714, "cohesive_energy_eV_per_atom": 4.54, "band_gap_eV": 0.39, "gap_is_direct": false, "least_direct_gap_eV": 0.59, "density_g_per_cm3": 4.36, "volume_Å3_per_atom": 26.37, "magnetic_order": "ferromagnetic", "kind_of_order_is_decided_in_this_method": false, "net_moment_μB_per_formula_unit": 1.0, "dimensions_of_bonding": 3, "is_polar": false, "nearest_neighbours_Å": {"Mg–S": 2.7, "Pa–S": 2.71, "Rb–S": 3.27}, "neighbours": {"Rb1": "6 S (4 at 3.27 and 2 at 3.30 Å)", "Rb2": "6 S (2 at 3.29 and 4 at 3.33 Å)", "Mg": "6 S (2 at 2.70 and 4 at 2.71 Å) [MgS₆ octahedron, angles 83 to 97°]", "Pa": "6 S (2 at 2.71 and 4 at 2.77 Å) [PaS₆ octahedron, angles 85 to 95°]", "S1": "1 Pa at 2.71 Å, 2 Mg at 2.71 Å and 3 Rb (1 at 3.30 and 2 at 3.33 Å)", "S2": "1 Mg at 2.70 Å, 2 Pa at 2.77 Å and 3 Rb (2 at 3.27 and 1 at 3.29 Å)"}, "shortest_distances_of_other_pairs_Å": {"Rb–Rb": 3.97, "Mg–Pa": 3.97}}, "structure": {"cell": {"a": 6.814, "b": 4.073, "c": 7.964, "beta": 107.34}, "sites": [["Rb", "1a", 0, 0, 0], ["Rb", "1e", 0.5, 0.5, 0], ["Mg", "1f", 0, 0.5, 0.5], ["Pa", "1g", 0.5, 0, 0.5], ["S", "2m", 0.2262, 0, 0.6864], ["S", "2n", 0.264, 0.5, 0.3052]], "relaxed_in": "r²SCAN+rVV10", "before_relaxation": {"source": "a calculated one from the Alexandria database", "space_group": "P2/m", "cell": {"a": 6.907, "b": 4.053, "c": 8.043, "beta": 107.22}, "sites": [["Rb", "1a", 0, 0, 0], ["Rb", "1e", 0.5, 0.5, 0], ["Mg", "1f", 0, 0.5, 0.5], ["Pa", "1g", 0.5, 0, 0.5], ["S", "2m", 0.2266, 0, 0.6828], ["S", "2n", 0.2683, 0.5, 0.306]]}}, "notes_on_the_results": {"notes": ["Another state ties with parallel spins, which are shown by convention.", "The lowest orders that were compared lie within 1 meV per magnetic atom of each other, so in this method the crystal would order only below about 10 K, if at all, unless other pairs of spins couple more strongly.", "Through its 6 S, Mg shares edges with 2 Mg and 4 Pa. Through its 6 S, Pa shares edges with 4 Mg and 2 Pa. That count leaves out Rb.", "No energy above the hull was calculated in this method.", "The magnetic order is undecided, since the lowest states are too close to rank with confidence.", "The gap depends on the order: in r²SCAN+rVV10 and on the same k-points, another state, with opposed spins and no net moment, has a gap that is 0.20 eV wider.", "The band gap is indirect, from the zone-boundary point k = (0.5, 0.5, −0.5) to Γ. Both edges of the gap belong to the majority spin. The least direct gap within one spin lies at Γ. r²SCAN puts the filled 5f levels of protactinium too high and the empty ones too low, so the real gap may be much wider than r²SCAN's. Here k is in the reciprocal axes of the conventional cell.", "The f electrons can settle in several states here, and a plain start needn't reach the lowest. So after a first relaxation and search of the magnetic orders, the DFT code searched for it, on coarse settings and with no symmetry imposed. The r²SCAN+rVV10 structure and order were then found again, starting from that search's orbitals. A lower state may still exist, as in a larger cell. Each search of the orbitals was also tried with a negligible U, of 10⁻⁶ eV, which can change where it ends. The crystal isn't compared with competing phases, since their orbitals weren't searched in that way. The ground state wasn't run with spin–orbit coupling, since such a run can't be started from chosen orbitals here."]}, "run_times": {"relaxation_and_ground_state": ["The learned potential PET-MAD, first guess at the structure, which DFT may not use (8 atoms): 13 s on 4 vCPUs (Intel Xeon).", "r²SCAN+rVV10 single point, 2 runs (8 atoms): 10 s (48 k-points, spin-polarised) and 16 s (210 k-points, light settings) on 4 vCPUs (Intel Xeon).", "r²SCAN+rVV10 single point, 12 runs (spin-polarised): from 6 s (8 atoms, 240 k-points, light settings) to 33 s (16 atoms, 240 k-points) on 16 vCPUs (Intel Xeon), summing to 2.8 min.", "r²SCAN+rVV10 relaxation (8 atoms, 200 k-points, spin-polarised, 5 steps): 19 s on 16 vCPUs (Intel Xeon).", "r²SCAN+rVV10 single point, 5 runs (spin-polarised, light settings): from 55 s (16 atoms, 120 k-points) to 4.5 min (32 atoms, 56 k-points) on 16 vCPUs (Intel Xeon), summing to 10 min.", "r²SCAN+rVV10 single point (8 atoms, 96 k-points, spin-polarised): 30 s on 8 vCPUs (Intel Xeon).", "r²SCAN+rVV10 single point, 19 runs: from 31 s (8 atoms, 100 k-points, spin-polarised, light settings) to 10 min (16 atoms, 120 k-points, spin-polarised) on 4 vCPUs (Intel Xeon), summing to 41 min.", "r²SCAN+rVV10 search for the lowest filling of the orbitals, 2 runs (8 atoms, 12 k-points, spin-polarised, light settings): 22 to 95 s each on 8 vCPUs (Intel Xeon).", "r²SCAN+rVV10 search for the lowest filling of the orbitals, 4 runs (spin-polarised, light settings): from 15 s (8 atoms, 12 k-points) to 1.8 min (16 atoms, 6 k-points) on 4 vCPUs (Intel Xeon), summing to 3.5 min.", "r²SCAN+rVV10 relaxation (8 atoms, 96 k-points, spin-polarised, 8 steps): 4.5 min on 4 vCPUs (Intel Xeon).", "r²SCAN+rVV10 single point with band energies, 2 runs (8 atoms, 240 k-points, spin-polarised): 77 s (bands at 26 k-points) and 2.4 min (bands at 192 k-points) on 4 vCPUs (Intel Xeon).", "Together these used 7.4 vCPU-hours."]}}